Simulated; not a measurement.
{"series": "recombinative desorption, as the site changes (reaction: H* + H* → H₂(g); crystal: Ge; face: (001)-2×1; cover of the other sites: none; site's atoms: Ge and Sn)", "what_changes": "the site", "about": "These values are gathered from the members' own records, and the series may have further members that aren't given here. A pair of members is compared in the methods that have both. The methods disagree on it if two put it in opposite orders, each by more than any stated margin, and it's otherwise too close to tell if one is within that margin. Signs are counted likewise. A percentage is null where the mean size is within the margin. Agreement between methods doesn't show that they're right.", "quantities": [{"quantity": "the barrier from the lowest earlier minimum on the surface to the saddle, in eV", "methods_and_checks": ["Plane-wave PAW DFT on slabs in the DFT code, with no zero-point terms. A learned potential proposed the structures, r²SCAN+rVV10 converged them, and any other method is a single point on those. This sort of step missed our check against measurements. Against 6 measured barriers to the desorption of H₂ from Si, Ge and diamond, and of HCl and HBr from Ge, with zero-point terms added and the lowest of our mechanisms for each, r²SCAN+rVV10 was off by 0.33 eV on average (15% of their mean size), and too high in 4. On the same structures the error was 0.34 eV (15%) in HSE06-D3(BJ), 0.43 eV (19%) in rev-vdW-DF2, 0.49 eV (21%) in RPBE. Of 8 differences over 0.3 eV between those cases, r²SCAN+rVV10 had the right sign in 8, and was off by 0.63 eV (39%) on average. Most of the references rest on desorption peaks with an assumed prefactor, and are uncertain by about 15%. The largest misses, on diamond, are each for one mechanism. RPBE has no dispersion term, so can put a state that dispersion binds, as it does a large adsorbed molecule, far too high. The methods' agreement is therefore also counted without it."], "members": [{"member": "at facing atoms of two dimer rows (Ge–H and Sn–H)", "r²SCAN+rVV10": 1.5, "HSE06-D3(BJ)": 1.59, "rev-vdW-DF2": 1.2, "RPBE": 1.27}, {"member": "at neighbouring atoms of two dimers in one row (Ge–H and Sn–H)", "r²SCAN+rVV10": 1.23, "HSE06-D3(BJ)": 1.33, "rev-vdW-DF2": 1.02, "RPBE": 1.06}, {"member": "at the two atoms of one dimer (Ge–H and Sn–H)", "note": "Its own record lists a doubt.", "r²SCAN+rVV10": 1.55, "HSE06-D3(BJ)": 1.57, "rev-vdW-DF2": 1.29, "RPBE": 1.32}], "agreement": {"margin": 0.03, "all methods but RPBE": {"on_each_member's_sign": {"agree": 3, "disagree": 0}, "on_each_pair's_order": {"agree": 2, "disagree": 0, "too_close_to_tell": 1}}, "all methods": {"on_each_member's_sign": {"agree": 3, "disagree": 0}, "on_each_pair's_order": {"agree": 2, "disagree": 0, "too_close_to_tell": 1}}, "HSE06-D3(BJ) against r²SCAN+rVV10": {"on_each_member's_sign": {"agree": 3, "disagree": 0}, "on_each_pair's_order": {"agree": 2, "disagree": 0, "too_close_to_tell": 1}, "mean_difference": 0.07, "mean_absolute_difference_as_percent_of_the_mean_size": 4.9, "mean_absolute_difference_in_changes_between_members_as_percent_of_their_mean_size": 25.0}, "rev-vdW-DF2 against r²SCAN+rVV10": {"on_each_member's_sign": {"agree": 3, "disagree": 0}, "on_each_pair's_order": {"agree": 3, "disagree": 0}, "mean_difference": -0.257, "mean_absolute_difference_as_percent_of_the_mean_size": 18.0, "mean_absolute_difference_in_changes_between_members_as_percent_of_their_mean_size": 28.1}, "RPBE against r²SCAN+rVV10": {"on_each_member's_sign": {"agree": 3, "disagree": 0}, "on_each_pair's_order": {"agree": 3, "disagree": 0}, "mean_difference": -0.21, "mean_absolute_difference_as_percent_of_the_mean_size": 14.7, "mean_absolute_difference_in_changes_between_members_as_percent_of_their_mean_size": 18.8}}}, {"quantity": "the largest rise on the whole way from the reactants to the products, any desorption included, in eV", "methods_and_checks": ["Plane-wave PAW DFT on slabs in the DFT code, with no zero-point terms. A learned potential proposed the structures, r²SCAN+rVV10 converged them, and any other method is a single point on those. This sort of step missed our check against measurements. Against 6 measured barriers to the desorption of H₂ from Si, Ge and diamond, and of HCl and HBr from Ge, with zero-point terms added and the lowest of our mechanisms for each, r²SCAN+rVV10 was off by 0.33 eV on average (15% of their mean size), and too high in 4. On the same structures the error was 0.34 eV (15%) in HSE06-D3(BJ), 0.43 eV (19%) in rev-vdW-DF2, 0.49 eV (21%) in RPBE. Of 8 differences over 0.3 eV between those cases, r²SCAN+rVV10 had the right sign in 8, and was off by 0.63 eV (39%) on average. Most of the references rest on desorption peaks with an assumed prefactor, and are uncertain by about 15%. The largest misses, on diamond, are each for one mechanism. RPBE has no dispersion term, so can put a state that dispersion binds, as it does a large adsorbed molecule, far too high. The methods' agreement is therefore also counted without it."], "members": [{"member": "at facing atoms of two dimer rows (Ge–H and Sn–H)", "r²SCAN+rVV10": 1.5, "HSE06-D3(BJ)": 1.59, "rev-vdW-DF2": 1.2, "RPBE": 1.27}, {"member": "at neighbouring atoms of two dimers in one row (Ge–H and Sn–H)", "r²SCAN+rVV10": 1.23, "HSE06-D3(BJ)": 1.33, "rev-vdW-DF2": 1.02, "RPBE": 1.06}, {"member": "at the two atoms of one dimer (Ge–H and Sn–H)", "note": "Its own record lists a doubt.", "r²SCAN+rVV10": 1.55, "HSE06-D3(BJ)": 1.57, "rev-vdW-DF2": 1.29, "RPBE": 1.32}], "agreement": {"margin": 0.03, "all methods but RPBE": {"on_each_member's_sign": {"agree": 3, "disagree": 0}, "on_each_pair's_order": {"agree": 2, "disagree": 0, "too_close_to_tell": 1}}, "all methods": {"on_each_member's_sign": {"agree": 3, "disagree": 0}, "on_each_pair's_order": {"agree": 2, "disagree": 0, "too_close_to_tell": 1}}, "HSE06-D3(BJ) against r²SCAN+rVV10": {"on_each_member's_sign": {"agree": 3, "disagree": 0}, "on_each_pair's_order": {"agree": 2, "disagree": 0, "too_close_to_tell": 1}, "mean_difference": 0.07, "mean_absolute_difference_as_percent_of_the_mean_size": 4.9, "mean_absolute_difference_in_changes_between_members_as_percent_of_their_mean_size": 25.0}, "rev-vdW-DF2 against r²SCAN+rVV10": {"on_each_member's_sign": {"agree": 3, "disagree": 0}, "on_each_pair's_order": {"agree": 3, "disagree": 0}, "mean_difference": -0.257, "mean_absolute_difference_as_percent_of_the_mean_size": 18.0, "mean_absolute_difference_in_changes_between_members_as_percent_of_their_mean_size": 28.1}, "RPBE against r²SCAN+rVV10": {"on_each_member's_sign": {"agree": 3, "disagree": 0}, "on_each_pair's_order": {"agree": 3, "disagree": 0}, "mean_difference": -0.21, "mean_absolute_difference_as_percent_of_the_mean_size": 14.7, "mean_absolute_difference_in_changes_between_members_as_percent_of_their_mean_size": 18.8}}}, {"quantity": "the reaction energy, in eV", "methods_and_checks": ["Plane-wave PAW DFT on slabs in the DFT code, with no zero-point terms. A learned potential proposed the structures, r²SCAN+rVV10 converged them, and any other method is a single point on those. This sort of step missed our check against measurements. Against 6 measured barriers to the desorption of H₂ from Si, Ge and diamond, and of HCl and HBr from Ge, with zero-point terms added and the lowest of our mechanisms for each, r²SCAN+rVV10 was off by 0.33 eV on average (15% of their mean size), and too high in 4. On the same structures the error was 0.34 eV (15%) in HSE06-D3(BJ), 0.43 eV (19%) in rev-vdW-DF2, 0.49 eV (21%) in RPBE. Of 8 differences over 0.3 eV between those cases, r²SCAN+rVV10 had the right sign in 8, and was off by 0.63 eV (39%) on average. Most of the references rest on desorption peaks with an assumed prefactor, and are uncertain by about 15%. The largest misses, on diamond, are each for one mechanism. RPBE has no dispersion term, so can put a state that dispersion binds, as it does a large adsorbed molecule, far too high. The methods' agreement is therefore also counted without it."], "members": [{"member": "at facing atoms of two dimer rows (Ge–H and Sn–H)", "r²SCAN+rVV10": 0.48, "HSE06-D3(BJ)": 0.42, "rev-vdW-DF2": 0.15, "RPBE": -0.01}, {"member": "at neighbouring atoms of two dimers in one row (Ge–H and Sn–H)", "r²SCAN+rVV10": 0.65, "HSE06-D3(BJ)": 0.61, "rev-vdW-DF2": 0.29, "RPBE": 0.14}, {"member": "at the two atoms of one dimer (Ge–H and Sn–H)", "note": "Its own record lists a doubt.", "r²SCAN+rVV10": 0.86, "HSE06-D3(BJ)": 0.84, "rev-vdW-DF2": 0.46, "RPBE": 0.32}], "agreement": {"margin": 0.03, "all methods but RPBE": {"on_each_member's_sign": {"agree": 3, "disagree": 0}, "on_each_pair's_order": {"agree": 3, "disagree": 0}}, "all methods": {"on_each_member's_sign": {"agree": 2, "disagree": 0, "too_close_to_tell": 1}, "on_each_pair's_order": {"agree": 3, "disagree": 0}}, "HSE06-D3(BJ) against r²SCAN+rVV10": {"on_each_member's_sign": {"agree": 3, "disagree": 0}, "on_each_pair's_order": {"agree": 3, "disagree": 0}, "mean_difference": -0.04, "mean_absolute_difference_as_percent_of_the_mean_size": 6.0, "mean_absolute_difference_in_changes_between_members_as_percent_of_their_mean_size": 10.5}, "rev-vdW-DF2 against r²SCAN+rVV10": {"on_each_member's_sign": {"agree": 3, "disagree": 0}, "on_each_pair's_order": {"agree": 3, "disagree": 0}, "mean_difference": -0.363, "mean_absolute_difference_as_percent_of_the_mean_size": 54.8, "mean_absolute_difference_in_changes_between_members_as_percent_of_their_mean_size": 18.4}, "RPBE against r²SCAN+rVV10": {"on_each_member's_sign": {"agree": 2, "disagree": 0, "too_close_to_tell": 1}, "on_each_pair's_order": {"agree": 3, "disagree": 0}, "mean_difference": -0.513, "mean_absolute_difference_as_percent_of_the_mean_size": 77.4, "mean_absolute_difference_in_changes_between_members_as_percent_of_their_mean_size": 13.2}}}]}